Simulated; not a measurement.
{"formula": "Li2Mo3S4", "space_group": "P1", "property": "electric field gradients and quadrupole couplings", "method": {"name": "r²SCAN", "program": "dft", "known_error": "In our tests on 74 crystals, 83 quadrupole couplings of various elements lay typically 10% from the measured ones, and within 25% four times in five, though small ones can be far off."}, "notes": ["The gradients are for atoms at rest. Vzz is the tensor's principal value of largest size. A coupling is the size of eQVzz/h, for the isotope's tabulated quadrupole moment Q (Stone, IAEA, INDC(NDS)-0833, 2021). A site's number counts its element's sites in the structure's order.", "The remaining notes are on the crystal's structure and ground state.", "The gap in r²SCAN is typically 20 to 30% too narrow, by our tests."], "caution": "Some of these results are doubtful; see the notes after them.", "structure": {"cell": {"a": 6.683, "b": 6.694, "c": 6.708, "alpha": 94.84, "beta": 95.37, "gamma": 94.25}, "sites": [["Li", "1a", 0, 0, 0], ["Li", "1a", 0.01, 0.4006, 0.3883], ["Li", "1a", 0.0663, 0.4918, 0.8783], ["Li", "1a", 0.5801, 0.4167, 0.0427], ["Mo", "1a", 0.2208, 0.9799, 0.4245], ["Mo", "1a", 0.3982, 0.6716, 0.5581], ["Mo", "1a", 0.4386, 0.0219, 0.7763], ["Mo", "1a", 0.5289, 0.8465, 0.2507], ["Mo", "1a", 0.5716, 0.1975, 0.4706], ["Mo", "1a", 0.7473, 0.8875, 0.6026], ["S", "1a", 0.1138, 0.8108, 0.7203], ["S", "1a", 0.1976, 0.652, 0.2221], ["S", "1a", 0.272, 0.3075, 0.6374], ["S", "1a", 0.3572, 0.1451, 0.1408], ["S", "1a", 0.6105, 0.7257, 0.8844], ["S", "1a", 0.696, 0.5617, 0.393], ["S", "1a", 0.7735, 0.2208, 0.8036], ["S", "1a", 0.8532, 0.0555, 0.3073]], "relaxed_in": "r²SCAN", "starting_structure": "a calculated one from the Alexandria database"}, "values": {"sites": {"Li1": {"Vzz_1e21_V_per_m2": 0.109, "asymmetry": 0.7, "Vzz_axis": "at 83° to its shortest bond (to S)", "isotope": "7Li", "quadrupole_coupling_size_MHz": 0.106, "highest_NQR_line_MHz": 0.057}, "Li2": {"Vzz_1e21_V_per_m2": 0.14, "asymmetry": 0.36, "Vzz_axis": "at 73° to its shortest bond (to S)", "isotope": "7Li", "quadrupole_coupling_size_MHz": 0.136, "highest_NQR_line_MHz": 0.069}, "Li3": {"Vzz_1e21_V_per_m2": -0.081, "asymmetry": 0.98, "isotope": "7Li", "quadrupole_coupling_size_MHz": 0.079, "highest_NQR_line_MHz": 0.045}, "Li4": {"Vzz_1e21_V_per_m2": 0.128, "asymmetry": 0.16, "Vzz_axis": "at 76° to its shortest bond (to S)", "isotope": "7Li", "quadrupole_coupling_size_MHz": 0.123, "highest_NQR_line_MHz": 0.062}, "Mo1": {"Vzz_1e21_V_per_m2": 2.55, "asymmetry": 0.48, "isotope": "95Mo", "quadrupole_coupling_size_MHz": 1.36, "highest_NQR_line_MHz": 0.391}, "Mo2": {"Vzz_1e21_V_per_m2": 1.59, "asymmetry": 0.95, "isotope": "95Mo", "quadrupole_coupling_size_MHz": 0.848, "highest_NQR_line_MHz": 0.226}, "Mo3": {"Vzz_1e21_V_per_m2": -0.46, "asymmetry": 0.92, "isotope": "95Mo", "quadrupole_coupling_size_MHz": 0.245, "highest_NQR_line_MHz": 0.066}, "Mo4": {"Vzz_1e21_V_per_m2": -1.81, "asymmetry": 0.48, "isotope": "95Mo", "quadrupole_coupling_size_MHz": 0.965, "highest_NQR_line_MHz": 0.278}, "Mo5": {"Vzz_1e21_V_per_m2": 1.11, "asymmetry": 0.3, "isotope": "95Mo", "quadrupole_coupling_size_MHz": 0.592, "highest_NQR_line_MHz": 0.175}, "Mo6": {"Vzz_1e21_V_per_m2": -0.69, "asymmetry": 0.8, "isotope": "95Mo", "quadrupole_coupling_size_MHz": 0.368, "highest_NQR_line_MHz": 0.101}, "S1": {"Vzz_1e21_V_per_m2": 3.65, "asymmetry": 0.5, "isotope": "33S", "quadrupole_coupling_size_MHz": 6.13, "highest_NQR_line_MHz": 3.19}, "S2": {"Vzz_1e21_V_per_m2": 2.16, "asymmetry": 0.29, "isotope": "33S", "quadrupole_coupling_size_MHz": 3.63, "highest_NQR_line_MHz": 1.84}, "S3": {"Vzz_1e21_V_per_m2": 3.55, "asymmetry": 0.56, "isotope": "33S", "quadrupole_coupling_size_MHz": 5.96, "highest_NQR_line_MHz": 3.13}, "S4": {"Vzz_1e21_V_per_m2": 3.54, "asymmetry": 0.47, "isotope": "33S", "quadrupole_coupling_size_MHz": 5.95, "highest_NQR_line_MHz": 3.08}, "S5": {"Vzz_1e21_V_per_m2": 3.54, "asymmetry": 0.53, "isotope": "33S", "quadrupole_coupling_size_MHz": 5.93, "highest_NQR_line_MHz": 3.11}, "S6": {"Vzz_1e21_V_per_m2": 3.78, "asymmetry": 0.59, "isotope": "33S", "quadrupole_coupling_size_MHz": 6.35, "highest_NQR_line_MHz": 3.36}, "S7": {"Vzz_1e21_V_per_m2": 2.67, "asymmetry": 0.33, "isotope": "33S", "quadrupole_coupling_size_MHz": 4.48, "highest_NQR_line_MHz": 2.28}, "S8": {"Vzz_1e21_V_per_m2": 3.8, "asymmetry": 0.6, "isotope": "33S", "quadrupole_coupling_size_MHz": 6.37, "highest_NQR_line_MHz": 3.37}}}, "ground_state": {"method": "r²SCAN", "program": "dft", "energy_above_hull_meV_per_atom": 0, "magnetic_order": "none"}, "notes_on_the_results": {"notes": ["Where the asymmetry is near 1, Vzz's sign and axis say little."]}, "run_times": {"this_property": ["r²SCAN single point with electric field gradients (18 atoms, 128 k-points): 20 s on 16 vCPUs (AMD EPYC)."]}}